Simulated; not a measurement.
{"material": "amorphous Si₈₄Zr₁₆ oxynitride with 7% N", "family": "silicate glasses and oxynitrides", "design": {"base": "Si", "second": "Zr", "second_percent": 16, "third": null, "third_percent": 0, "fourth": null, "fourth_percent": 0, "nitrogen": 7}, "nominal_atomic_percent": {"N": 4.61, "O": 61.29, "Si": 28.65, "Zr": 5.46}, "method": "One cell of this glass, which learned potentials quenched from the melt and DFT then relaxed. One cell's values scatter about the glass's. Springs kept the hot anions from pairing. So fast a quench leaves more disorder than a real glass has, and the composition may really crystallise or unmix. VASP then calculated the cells in r²SCAN+rVV10 at one k-point, without spin. A cell counts as relaxed if no force is over 0.15 eV/Å. A learned potential proposes how the ions follow a strain or a field, and directions in which it slides are pinned. That can leave one cell's modulus a fifth too high. The moduli are Voigt's averages, an upper bound. Neighbours are counted within 1.32 times the cation's usual distance to its three nearest anions, and their means are over the cations. The mean bond length averages each kind of bond's median. The formation energy is from the elements' crystals and molecules, whose runs had their own cutoff and k-meshes, with no correction. The electrons' responses are plain r²SCAN's. The spectrum is of independent electrons on a finer mesh, with the empty bands raised by HSE06's shift. Tauc's line is fitted where α is 30,000 to 200,000 per cm, and no gap is given where it ends well below the cells' lowest transitions. The index is at 633 nm, from ε∞ in a finite field, with that spectrum's dispersion.", "check_against_measurements": {"summary": "Against measurements on dense films and bulk glasses of oxides and oxynitrides, this method's mean error, and its root-mean-square error in a change, were: density 1% low and 5% (45 cases); Young's modulus 18% low and 21% (29 cases); index 1% high and 3% (34 cases); dielectric constant κ 3% low and 37% (76 cases); Tauc gap 13% low and 23% (31 cases, and 1 with no value). Over amorphous materials of all sorts, they were 1% high and 2% for 50 bond lengths, and 1% high and 13% for 53 coordination numbers. No formation energy or thermal conductivity was compared.", "properties": {"density": {"bar": "met", "least_change_taken_as_resolved": "12%"}, "Young's modulus": {"bar": "missed, with an error in a change of 21% (23% among films), against a bar of 11% and 64% for predicting no change", "least_change_taken_as_resolved": "26%"}, "refractive index": {"bar": "missed, with an error in a change of 4.1% among films, against a bar of 3.5% and 19% for predicting no change", "least_change_taken_as_resolved": "7%"}, "dielectric constant κ": {"bar": "missed, with an error in a change of 37% (45% among films), against a bar of 15% and 90% for predicting no change", "least_change_taken_as_resolved": "57%"}, "Tauc gap": {"bar": "missed, with an error in a change of 23%, against a bar of 9% and 39% for predicting no change", "least_change_taken_as_resolved": "26%"}, "mean bond length": {"bar": "missed, with an error in a change of 2.7% among films, against a bar of 2% and 22% for predicting no change", "least_change_taken_as_resolved": "4%"}, "mean coordination number": {"bar": "missed, with an error in a change of 13% (15% among films), against a bar of 10% and 69% for predicting no change", "least_change_taken_as_resolved": "17%"}}}, "atoms_in_the_cell": {"N": 4, "O": 60, "Si": 28, "Zr": 5}, "density_g_per_cm3": 2.384, "youngs_modulus_gpa": 42.562, "mean_coordination": 4.061, "mean_bond_length_angstrom": 1.688, "formation_energy_ev_per_atom": -2.853, "static_dielectric_constant": 4.662, "refractive_index": 1.535, "tauc_gap_ev": 4.685, "bulk_modulus_gpa": 21.394, "shear_modulus_gpa": 18.213, "electronic_dielectric_constant": 2.314, "hse06_gap_between_levels_at_gamma_ev": 2.868, "failures": [], "structure_from_the_learned_potential": {"cubic_cell_side_angstrom": 11.682, "positions_angstrom": {"N": [[0.047, 6.365, 1.371], [3.124, 1.304, 6.057], [5.424, 1.668, 7.525], [3.135, 0.827, 8.996]], "O": [[1.064, 6.008, 7.262], [6.969, 6.991, 2.602], [2.315, 10.012, 9.785], [5.215, 6.706, 4.511], [6.93, 10.441, 11.621], [8.753, 1.496, 3.659], [5.906, 4.567, 1.959], [4.969, 10.392, 9.732], [10.339, 8.779, 2.994], [11.476, 2.553, 2.509], [1.613, 4.362, 3.845], [5.079, 10.926, 5.25], [3.339, 7.744, 9.261], [7.731, 0.97, 1.219], [10.131, 1.269, 6.009], [0.739, 0.484, 6.788], [6.832, 11.348, 3.304], [1.69, 10.595, 4.945], [7.917, 0.901, 8.44], [8.132, 6.285, 8.383], [3.46, 6.509, 6.503], [9.331, 8.174, 0.742], [3.126, 5.25, 8.901], [4.415, 7.079, 2.126], [4.072, 2.632, 1.706], [6.007, 6.233, 6.999], [9.115, 3.451, 5.441], [6.559, 10.567, 7.253], [5.549, 6.111, 9.564], [1.49, 0.754, 1.698], [2.671, 4.019, 6.685], [8.527, 10.071, 8.915], [10.56, 10.407, 6.084], [4.481, 11.423, 0.258], [1.011, 7.717, 10.602], [4.468, 3.659, 4.078], [1.407, 1.486, 4.275], [2.322, 8.062, 1.095], [0.28, 8.004, 5.544], [7.529, 1.235, 5.885], [11.312, 11.478, 3.346], [10.417, 0.119, 8.412], [4.167, 11.464, 2.988], [1.058, 8.488, 8.068], [3.75, 6.333, 11.394], [8.518, 5.333, 1.452], [3.794, 10.372, 7.523], [8.957, 6.07, 5.824], [10.504, 7.199, 7.633], [4.798, 8.785, 0.17], [6.527, 8.314, 8.699], [8.293, 8.422, 6.837], [6.327, 2.217, 3.017], [10.248, 5.257, 3.703], [7.651, 4.836, 3.876], [5.156, 8.54, 6.268], [0.026, 9.193, 0.837], [8.992, 0.232, 10.703], [5.525, 9.133, 3.352], [9.373, 10.709, 1.239]], "Si": [[7.515, 9.334, 7.932], [9.003, 6.967, 7.162], [5.183, 3.297, 2.68], [3.838, 1.319, 7.595], [8.995, 11.611, 9.137], [1.799, 0.404, 5.558], [5.399, 10.711, 3.689], [0.811, 7.752, 0.558], [7.223, 5.369, 2.405], [10.866, 0.117, 6.857], [4.923, 6.965, 6.061], [0.457, 1.093, 2.902], [8.999, 4.884, 4.748], [6.802, 0.915, 7.287], [3.515, 10.904, 9.103], [2.571, 5.456, 7.375], [6.557, 6.693, 8.457], [8.206, 11.388, 0.332], [3.944, 6.331, 9.789], [5.534, 7.54, 3.168], [3.827, 7.603, 0.734], [7.435, 1.088, 2.805], [10.206, 9.368, 1.433], [5.048, 10.084, 6.595], [8.875, 1.86, 5.235], [1.887, 8.487, 9.451], [5.336, 10.226, 11.292], [0.324, 7.446, 7.057]], "Zr": [[0.176, 4.492, 2.672], [2.822, 3.128, 4.977], [3.44, 0.775, 1.495], [9.804, 6.774, 1.997], [11.564, 9.743, 4.544]]}}, "structure_relaxed_by_dft": {"cubic_cell_side_angstrom": 11.631, "positions_angstrom": {"N": [[0.032, 6.36, 1.337], [3.158, 1.274, 5.988], [5.421, 1.713, 7.455], [3.125, 0.881, 8.943]], "O": [[1.063, 5.972, 7.27], [6.937, 6.966, 2.533], [2.3, 9.996, 9.762], [5.268, 6.685, 4.508], [6.924, 10.394, 11.536], [8.701, 1.5, 3.605], [5.831, 4.55, 1.949], [4.925, 10.382, 9.699], [10.256, 8.702, 2.973], [11.405, 2.529, 2.497], [1.607, 4.339, 3.81], [5.093, 10.861, 5.233], [3.337, 7.713, 9.208], [7.679, 1.01, 1.168], [10.175, 1.253, 5.886], [0.794, 0.447, 6.742], [6.778, 11.301, 3.231], [1.705, 10.505, 4.883], [7.867, 0.901, 8.445], [8.123, 6.251, 8.385], [3.456, 6.389, 6.439], [9.281, 8.148, 0.69], [3.131, 5.205, 8.874], [4.365, 7.038, 2.143], [3.909, 2.663, 1.886], [5.99, 6.199, 7.019], [9.063, 3.423, 5.409], [6.515, 10.52, 7.258], [5.537, 6.081, 9.588], [1.436, 0.699, 1.654], [2.593, 3.919, 6.688], [8.536, 10.031, 8.857], [10.544, 10.327, 6.061], [4.525, 11.417, 0.31], [1.005, 7.705, 10.542], [4.513, 3.727, 4.186], [1.419, 1.446, 4.223], [2.298, 8.083, 1.106], [0.3, 7.916, 5.494], [7.57, 1.149, 5.875], [11.231, 11.403, 3.338], [10.388, 0.17, 8.339], [4.089, 11.42, 3.002], [1.08, 8.479, 8.002], [3.684, 6.314, 11.365], [8.462, 5.26, 1.4], [3.748, 10.352, 7.49], [8.923, 6.035, 5.806], [10.464, 7.193, 7.604], [4.779, 8.761, 0.19], [6.519, 8.278, 8.719], [8.226, 8.373, 6.804], [6.256, 2.209, 2.997], [10.2, 5.223, 3.663], [7.607, 4.838, 3.843], [5.091, 8.486, 6.295], [0.013, 9.186, 0.839], [9.02, 0.221, 10.664], [5.484, 9.099, 3.316], [9.294, 10.673, 1.284]], "Si": [[7.483, 9.295, 7.919], [8.964, 6.933, 7.144], [5.12, 3.319, 2.75], [3.843, 1.341, 7.547], [8.987, 11.575, 9.091], [1.84, 0.364, 5.503], [5.353, 10.672, 3.661], [0.798, 7.749, 0.546], [7.172, 5.335, 2.358], [10.864, 0.111, 6.793], [4.917, 6.908, 6.052], [0.433, 1.067, 2.88], [8.957, 4.86, 4.717], [6.78, 0.923, 7.264], [3.476, 10.914, 9.064], [2.556, 5.376, 7.35], [6.546, 6.654, 8.477], [8.178, 11.356, 0.321], [3.926, 6.301, 9.766], [5.516, 7.508, 3.148], [3.794, 7.588, 0.752], [7.379, 1.1, 2.756], [10.14, 9.334, 1.432], [5.011, 10.037, 6.585], [8.865, 1.827, 5.186], [1.89, 8.476, 9.399], [5.319, 10.201, 11.249], [0.337, 7.412, 7.026]], "Zr": [[0.183, 4.473, 2.622], [2.819, 3.097, 4.942], [3.385, 0.789, 1.495], [9.724, 6.728, 1.927], [11.527, 9.657, 4.502]]}}, "run_times": ["melt and quench on the learned potential PET-MAD-S 1.6 (with VASP's single points, to correct its pressure), 6 runs (97 to 105 atoms): 2,674 to 5,400 s each on 4 vCPUs (AMD EPYC, Intel Xeon).", "r²SCAN+rVV10 relaxation in VASP, 6 runs (97 to 105 atoms): 211 to 771 s each on 16 vCPUs (AMD EPYC, Intel Xeon).", "r²SCAN response to a field in VASP, 4 runs (97 to 102 atoms): 866 to 2,242 s each on 16 vCPUs (AMD EPYC).", "r²SCAN response to a field in VASP (again, by damped steps, as the Born charges had missed their sum rule), 3 runs (97 atoms): 1,532 to 2,454 s each on 16 vCPUs (AMD EPYC, Intel Xeon).", "r²SCAN+rVV10 force constants in VASP, 4 runs (97 to 102 atoms): 476 to 696 s each on 16 vCPUs (AMD EPYC).", "r²SCAN+rVV10 elastic constants in VASP, 6 runs (97 to 105 atoms): 526 to 1,391 s each on 16 vCPUs (AMD EPYC, Intel Xeon).", "HSE06 levels in VASP, 4 runs (97 to 102 atoms): 143 to 229 s each on 16 vCPUs (AMD EPYC, Intel Xeon).", "r²SCAN optical spectrum in VASP, 4 runs (97 to 102 atoms): 311 to 644 s each on 16 vCPUs (AMD EPYC)."]}